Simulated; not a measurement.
{"formula": "Li3Cr3GeO8", "space_group": "R-3m", "property": "effective masses", "method": {"name": "r²SCAN+U without spin–orbit coupling or phonons, as the bare bands' conductivity masses, averaged over each edge's carriers at 300 K", "program": "The DFT code and BoltzTraP2 26.3.1"}, "notes": ["A carrier's mass is the harmonic mean over directions.", "The distance to the next band is the least at one k-point, among the states within 0.1 eV of the edge.", "The masses are averaged over magnetic domains.", "The moments are held in their order, which a real crystal may have lost at 300 K. Another order, even of nearly the same energy, can halve or double a heavy mass.", "Values are capped at 50 mₑ. A heavier mass is only rough, and the interpolation's noise can make it far too light.", "These masses can depend strongly on the U, and with the same U two codes differed by a quarter in one of our tests. Real carriers in such a crystal may hop as small polarons, which are left out.", "The remaining notes are on the crystal's structure and ground state.", "In our tests on oxides, the gap in r²SCAN with a U missed measured ones by 0.5 eV on average, and was about as often too wide as too narrow.", "r²SCAN+U can choose the wrong magnetic order, or give one to a crystal that really has none."], "caution": "Some of these results are doubtful; see the notes after them.", "structure": {"cell": {"a": 5.802, "c": 14.484}, "sites": [["Li", "9d", 0.5, 0, 0.5], ["Cr", "9e", 0.5, 0, 0], ["Ge", "3a", 0, 0, 0], ["O", "6c", 0, 0, 0.2587], ["O", "18h", 0.1581, 0.8419, 0.0714]], "relaxed_in": "r²SCAN+U (U = 1 eV on Cr)", "starting_structure": "a calculated one from the Alexandria database"}, "values": {"electron_mass_mₑ": 2.9, "electron_masses_by_direction_mₑ": {"in the ab plane": 1.9, "along c": "over 50"}, "electron_density_of_states_mass_mₑ": 6.1, "effective_density_of_conduction_states_at_300_K_per_cm3": 3.8e+20, "distance_to_the_next_conduction_band_of_its_spin_eV": 0.02, "hole_mass_mₑ": 5.4, "hole_masses_by_direction_mₑ": {"in the ab plane": 4.6, "along c": 8.5}, "hole_density_of_states_mass_mₑ": 7.1, "effective_density_of_valence_states_at_300_K_per_cm3": 4.7e+20, "distance_to_the_next_valence_band_of_its_spin_eV": 0.04}, "ground_state": {"method": "r²SCAN+U", "program": "dft", "energy_above_hull_meV_per_atom": 22, "magnetic_order": "antiferromagnetic", "kind_of_order_is_decided_in_this_method": false}, "notes_on_the_results": {"notes": ["Electrons: 1.95 mₑ in the ab plane and 170 along c, with a harmonic mean of 2.90. Their density-of-states mass, with all bands and valleys, is 6.12 mₑ. At the edge's own wavevector, the next band of its spin lies 0.14 eV higher. Among the states within 0.1 eV of the edge, that vertical distance falls to about 0.02 eV.", "HSE06 puts a band edge in another valley, so the masses may differ from these.", "The magnetic cell is twice as large as the crystal's primitive cell. That folds the bands, so the next band can be the same one, brought from another wavevector.", "The remaining notes are on the crystal's structure and ground state.", "The magnetic order is undecided, since the lowest states are too close to rank with confidence.", "In rougher runs, whose k-points may differ, another magnetic order lies only 0.8 meV per Cr above the one that is given, and has a gap in r²SCAN+U that is about 0.3 eV narrower.", "A non-collinear magnetic order, of which none was calculated, is likely to be lower.", "In its magnetic order, a distortion shifts atoms by up to 0.02 Å, which is averaged out in the structure that is given."], "on_the_method": {"known_error": "We have no test on magnets or on bands as narrow as its holes', whose masses depend strongly on the functional and the U, and whose real carriers often hop as small polarons."}}, "run_times": {"this_property": ["r²SCAN+U single point with band energies, 5 runs (30 atoms, 150 k-points, spin-polarised): from 26 s (bands at 63 k-points) to 4.6 min (bands at 320 k-points) on 16 vCPUs, summing to 11 min.", "BoltzTraP2, band interpolation and Boltzmann transport (30 atoms, 24 bands, 579 irreducible k-points): 11 s on 4 vCPUs (AMD EPYC).", "Together these used 2.9 vCPU-hours."]}}